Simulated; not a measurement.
{"formula": "CdSb", "space_group": "Pbca", "property": "the elastic constants, and the bulk, shear and Young's moduli", "method": {"name": "small strains, starting from the crystal as relaxed in LAK", "program": "VASP 6.6.1", "run_in": "LAK", "as_run": ["VASP strained the relaxed crystal, in LAK."], "in_general": "The cell is strained slightly along each independent direction, its atoms are relaxed, and the elastic constants are read from the stresses, in the ground state's own method and magnetic order. The moduli are Hill's means for a dense polycrystal at 0 K. They say how a perfect crystal gives at first, and nothing of when it yields or breaks. Our DFT code, VASP or ABINIT gives the forces and stresses, and our own scripts fit the constants to them. Outside our DFT code they also relax the atoms, and they correct VASP's stress for its cutoff."}, "notes": ["VASP strained the relaxed crystal, in LAK."], "values": {"bulk_modulus_in_GPa": 36, "shear_modulus_in_GPa": 18, "Young's_modulus_in_GPa": 47}, "structure": {"cell": {"a": 6.783, "b": 8.516, "c": 8.88}, "sites": [["Cd", "8c", 0.0473, 0.1214, 0.1342], ["Sb", "8c", 0.1369, 0.5726, 0.899]], "relaxed_in": "LAK", "starting_structure": "a measured one from the Crystallography Open Database"}, "notes_on_the_results": {"notes": ["Elastic constants in GPa (atoms relaxed under strains of about 1%, x along a and y in the plane of a and b): C₁₁ = 42.3, C₁₂ = 28.5, C₁₃ = 26.4, C₂₂ = 72.5, C₂₃ = 23.5, C₃₃ = 62.8, C₄₄ = 17.3, C₅₅ = 23.8, C₆₆ = 20.7.", "A polycrystal, by Hill's mean: bulk modulus 36.3 GPa, shear modulus 18.2 GPa, Young's modulus 46.7 GPa, Poisson's ratio 0.29."]}, "run_times": {"this_calculation": ["The learned potential PET-OMat, finite-difference Hessian to precondition DFT's relaxation, 7 runs (16 atoms): 9 to 11 s each on 4 vCPUs (AMD EPYC), summing to 66 s.", "VASP, LAK relaxation in a fixed cell for the elastic constants, 7 runs (16 atoms, 441 k-points): from 64 min (5 steps) to 4.4 h (15 steps) on 32 vCPUs, summing to 19 h.", "VASP, LAK single point for the elastic constants (16 atoms, 441 k-points): 23 min on 16 vCPUs (AMD EPYC).", "Together these used 610 vCPU-hours."]}}